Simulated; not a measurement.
{"formula": "Cs3GeF7", "space_group": "P4/mbm", "property": "Seebeck coefficient against doping and temperature", "of": {"carriers": "holes"}, "method": {"name": "Boltzmann equation at a constant relaxation time, on HSE06's bands with spin–orbit coupling, as our own script fitted them to its levels and r²SCAN's", "program": "The DFT code and BoltzTraP2 26.3.1", "known_error": "In our only tests with gaps over 1 eV in r²SCAN, on three oxides and TiCoSb, whose gaps reach 2.2 eV, it fell short of all 14 measured coefficients, typically by a third. Our checks add no k-points between the lines that a note describes, so a value can occasionally be off by several times what they show, above all where many bands cross near an edge, as in a supercell."}, "notes": ["Each mass is that of one parabolic band with as many holes and the same conductivity or Seebeck coefficient.", "While one sign of carrier conducts, the coefficient depends on how the relaxation time changes with energy, and not on its length. The second set of values has scattering in proportion to the density of states, which in doped crystals missed measurements by more, nearly always falling short, and sometimes had the wrong sign.", "Doping only moves the Fermi level in the static crystal's bands, which is crude at 10²¹ per cm³. Phonon drag and polarons are left out, and whether the crystal can be so doped or so heated isn't calculated.", "The remaining notes are on the crystal's structure and ground state.", "The gap of a halide in r²SCAN is typically 25 to 35% too narrow, by our tests."], "caution": "Some of these results are doubtful; see the notes after them.", "structure": {"cell": {"a": 8.349, "c": 6.26}, "sites": [["Cs", "2a", 0, 0, 0], ["Cs", "4h", 0.1924, 0.6924, 0.5], ["Ge", "2d", 0, 0.5, 0], ["F", "2b", 0, 0, 0.5], ["F", "4g", 0.1527, 0.6527, 0], ["F", "8k", 0.3924, 0.8924, 0.2054]], "relaxed_in": "r²SCAN", "starting_structure": "a measured one from the Crystallography Open Database"}, "values": {"net_doping_per_cm3": [1e+18, 1e+19, 1e+20, 1e+21], "seebeck_coefficient_microvolt_per_K": {"300 K": [795, 597, 398, 196], "600 K": [835, 636, 438, 237], "900 K": [854, 656, 457, 256]}, "seebeck_coefficient_with_scattering_by_density_of_states_microvolt_per_K": {"300 K": [812, 614, 415, 211], "600 K": [843, 645, 446, 245], "900 K": [862, 663, 464, 264]}, "seebeck_coefficient_by_axis_microvolt_per_K": {"a": {"300 K": [792, 593, 394, 191], "600 K": [823, 625, 426, 224], "900 K": [840, 642, 443, 242]}, "c": {"300 K": [970, 772, 575, 392], "600 K": [971, 772, 573, 365], "900 K": [942, 744, 545, 339]}}, "conductivity_over_relaxation_time_1e18_per_ohm_m_s": {"300 K": [0.0095, 0.095, 0.95, 9.3], "600 K": [0.0085, 0.085, 0.85, 8.4], "900 K": [0.0076, 0.076, 0.76, 7.5]}, "conductivity_over_relaxation_time_by_axis_1e18_per_ohm_m_s": {"a": {"300 K": [0.014, 0.14, 1.4, 14], "600 K": [0.012, 0.12, 1.2, 11], "900 K": [0.01, 0.1, 0.99, 9.6]}, "c": {"300 K": [0.00056, 0.0057, 0.057, 0.66], "600 K": [0.002, 0.02, 0.2, 2.3], "900 K": [0.003, 0.03, 0.31, 3.3]}}, "fermi_level_below_the_valence_band_top_eV": {"300 K": [-0.19, -0.13, -0.07, 0.0], "600 K": [-0.41, -0.29, -0.17, -0.04], "900 K": [-0.64, -0.47, -0.29, -0.1]}, "conductivity_mass_in_electron_masses": {"300 K": [3.0, 3.0, 3.0, 3.0], "600 K": [3.3, 3.3, 3.3, 3.4], "900 K": [3.7, 3.7, 3.7, 3.8]}, "seebeck_mass_in_electron_masses": {"300 K": [10, 10, 10, 9.2], "600 K": [7.0, 7.0, 7.0, 6.6], "900 K": [5.4, 5.4, 5.4, 5.1]}, "highest_power_factor_over_relaxation_time_1e10_W_per_m_K2_s": {"300 K": 36, "600 K": 47, "900 K": 49}, "doping_at_that_power_factor_per_cm3": {"300 K": 1e+21, "600 K": 1e+21, "900 K": 1e+21}, "seebeck_coefficient_at_that_power_factor_microvolt_per_K": {"300 K": 196, "600 K": 237, "900 K": 256}, "gap_of_these_bands_eV": 6.91}, "ground_state": {"method": "r²SCAN", "program": "dft", "energy_above_hull_meV_per_atom": 0, "magnetic_order": "none"}, "notes_on_the_results": {"notes": ["The bands are r²SCAN's, corrected by a fit to HSE06's own levels at 35 k-points. Near the edges the fit misses a point that is left out of it by about 1 meV, on average.", "The bands have a gap of 6.91 eV, against a gap of 5.66 eV in r²SCAN with spin–orbit coupling.", "Within 0.3 eV of their top, the valence bands have maxima at Γ (one valley, shared by 2 bands), at M (one valley, 0.02 eV lower), at Γ (one valley, 0.10 eV lower), at a point near k = (0.5, 0, 0.12) (4 valleys, 0.23 eV lower) and further off at other points. Here k is in the reciprocal axes of the conventional cell. Valleys with a barrier of under 15 meV between them count as one. Where two bands cross, the interpolation can make the crossing look like a valley.", "The sums count the calculated bands' states within 1.2 eV of the band edges, with BoltzTraP2's limit on the Fermi function's argument (fd._FD_XMAX) set to 60. For the second set, our script finds the mean squared velocity at each energy in bins of 0.005 meV, on up to eight randomly shifted k-meshes.", "BoltzTraP2 interpolated the bands from 390 k-points that symmetry leaves distinct, and misses further points near the edges by about 1 meV. The crystal's lattice planes lie up to 8.3 Å apart, so each k-point near a band edge was put on a line of 16 across the zone, at right angles to those planes. As a check, the sums were repeated with lines of half as many, with other random shifts. That changes the given tables of Seebeck coefficients and conductivities by 5% or less, with a coefficient's size taken as at least 86 μV/K and at most 500.", "The values without an axis are for grains of all orientations side by side. It can conduct under 5% as well along c as it does at best, so the coefficient there is of little use.", "The highest power factor is sought among the dopings of 10¹⁷ to 10²¹ per cm³ that give the coefficient the carriers' own sign, and leave the Fermi level within 0.5 eV of the gap. At 300, 600 and 900 K it is still rising at one of those limits."]}, "run_times": {"this_property": ["r²SCAN+SOC single point with band energies, 6 runs (22 atoms, 24 k-points): from 18 s (bands at 28 k-points) to 87 s (bands at 45 k-points) on 16 vCPUs, summing to 4.1 min.", "Gaussian-process model of a hybrid's correction to the bands, 3 runs: 1 to 2 s each on 4 vCPUs (AMD EPYC), summing to 5 s.", "HSE06+SOC single point with band energies, 3 runs (22 atoms, 8 k-points, light settings): from 99 s (bands at 12 k-points) to 2.0 min (bands at 9 k-points) on 32 vCPUs (Intel Xeon), summing to 5.5 min.", "r²SCAN+SOC single point with band energies, 3 runs (22 atoms, 24 k-points, bands at 80 k-points): 1.8 to 2.4 min each on 16 vCPUs (Intel Xeon), summing to 6.4 min.", "BoltzTraP2, band interpolation and Boltzmann transport, 2 runs (22 atoms, 8 bands): 13 s (313 irreducible k-points) and 14 s (390 irreducible k-points) on 4 vCPUs (AMD EPYC).", "BoltzTraP2, band interpolation and search for valleys (22 atoms, 8 bands, 156 irreducible k-points): 3 s on 4 vCPUs (AMD EPYC).", "Together these used 5.8 vCPU-hours."]}}